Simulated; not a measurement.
{"series": "dissociative adsorption, as the reaction changes (crystal: Si; face: (001)-2×1; cover of the other sites: H; at the two atoms of one dimer (bare Ge and bare Ge))", "what_changes": "the reaction", "about": "These values are gathered from the members' own records, and the series may have further members that aren't given here. A pair of members is compared in the methods that have both. The methods disagree on it if two put it in opposite orders, each by more than any stated margin, and it's otherwise too close to tell if one is within that margin. Signs are counted likewise. A percentage is null where the mean size is within the margin. Agreement between methods doesn't show that they're right.", "quantities": [{"quantity": "the barrier from the lowest earlier minimum on the surface to the saddle, in eV", "methods_and_checks": [{"for": ["AsH₂C(CH₃)₃(g) → AsHC(CH₃)₃* + H*", "BCl₃(g) → BCl₂* + Cl*", "GaCl₃(g) → GaCl₂* + Cl*", "Ge₂H₆(g) → GeH₃* + GeH₃*", "Ge₂H₆(g) → Ge₂H₅* + H*", "SiHCl₃(g) → SiCl₃* + H*", "SiHCl₃(g) → SiHCl₂* + Cl*", "SiH₂Cl₂(g) → SiHCl₂* + H*", "SiH₂Cl₂(g) → SiH₂Cl* + Cl*", "SiH₃Cl(g) → SiH₂Cl* + H*", "SiH₃Cl(g) → SiH₃* + Cl*", "Si₂H₆(g) → SiH₃* + SiH₃*", "Si₂H₆(g) → Si₂H₅* + H*", "Si₃H₈(g) → SiH(SiH₃)₂* + H*", "Si₃H₈(g) → Si₂H₅* + SiH₃*", "SnCl₄(g) → SnCl₃* + Cl*"], "about": "Plane-wave PAW DFT on slabs in the DFT code, with no zero-point terms. A learned potential proposed the structures, r²SCAN+rVV10 converged them, and any other method is a single point on those. This sort of step missed our check against measurements. Against 3 measured activation energies of hydrides' and HCl's sticking on Si(001) and Ge(001), with zero-point terms added and the lowest of our mechanisms for each, r²SCAN+rVV10 was off by 0.33 eV on average (98% of their mean size), and too low in each. On the same structures the error was 0.26 eV (77%) in HSE06-D3(BJ), 0.21 eV (62%) in rev-vdW-DF2, 0.19 eV (57%) in RPBE. An apparent activation energy of sticking is only a rough measure of the saddle's energy from the gas. RPBE has no dispersion term, so can put a state that dispersion binds, as it does a large adsorbed molecule, far too high. The methods' agreement is therefore also counted without it."}, {"for": ["AsH₃(g) → AsH₂* + H*", "BH₃(g) → BH₂* + H*", "B₂H₆(g) → BH₃* + BH₃(g)", "Ga(CH₃)₃(g) → Ga(CH₃)₂* + CH₃*", "GeCl₄(g) → GeCl₃* + Cl*", "GeH₄(g) → GeH₃* + H*", "H₂O(g) → OH* + H*", "NH₃(g) → NH₂* + H*", "PH₃(g) → PH₂* + H*", "SbH₃(g) → SbH₂* + H*", "SiCl₄(g) → SiCl₃* + Cl*", "SiH₃CH₃(g) → SiH₂CH₃* + H*", "SiH₃CH₃(g) → SiH₃* + CH₃*", "SiH₄(g) → SiH₃* + H*", "SnH₄(g) → SnH₃* + H*"], "about": "Plane-wave PAW DFT on slabs in the DFT code, with no zero-point terms. A learned potential proposed the structures, r²SCAN+rVV10 converged them, and any other method is a single point on those. This sort of step missed our check against measurements. Against 3 measured activation energies of hydrides' and HCl's sticking on Si(001) and Ge(001), with zero-point terms added and the lowest of our mechanisms for each, r²SCAN+rVV10 was off by 0.33 eV on average (98% of their mean size), and too low in each. On the same structures the error was 0.26 eV (77%) in HSE06-D3(BJ), 0.21 eV (62%) in rev-vdW-DF2, 0.19 eV (57%) in RPBE. An apparent activation energy of sticking is only a rough measure of the saddle's energy from the gas. RPBE has no dispersion term, so can put a state that dispersion binds, as it does a large adsorbed molecule, far too high. The methods' agreement is therefore also counted without it. A value “on a cluster” is a hybrid's on the slab, corrected to the named method on a cluster that is cut from it, and so isn't independent of that hybrid's."}], "members": [{"member": "AsH₂C(CH₃)₃(g) → AsHC(CH₃)₃* + H*", "r²SCAN+rVV10": 0.61, "HSE06-D3(BJ)": 0.71, "rev-vdW-DF2": 0.63, "RPBE": 0.59, "ωB97M-V": 0.95}, {"member": "AsH₃(g) → AsH₂* + H*", "r²SCAN+rVV10": 0.61, "CCSD(T) on a cluster": 0.75, "HSE06-D3(BJ)": 0.69, "rev-vdW-DF2": 0.64, "RPBE": 0.65, "ωB97M-V": 0.89}, {"member": "BCl₃(g) → BCl₂* + Cl*", "note": "A path with no barrier was found."}, {"member": "BH₃(g) → BH₂* + H*", "r²SCAN+rVV10": 0.06, "CCSD(T) on a cluster": 0.0, "HSE06-D3(BJ)": 0.06, "rev-vdW-DF2": 0.08, "RPBE": 0.09, "ωB97M-V": 0.0}, {"member": "B₂H₆(g) → BH₃* + BH₃(g)", "note": "Only a part of the step has a saddle."}, {"member": "Ga(CH₃)₃(g) → Ga(CH₃)₂* + CH₃*", "note": "A path with no barrier was found."}, {"member": "GaCl₃(g) → GaCl₂* + Cl*", "note": "No saddle was found, and the barrier is unknown."}, {"member": "GeCl₄(g) → GeCl₃* + Cl*", "r²SCAN+rVV10": 0.19, "HSE06-D3(BJ)": 0.2, "rev-vdW-DF2": 0.16, "RPBE": 0.26, "ωB97M-V on a cluster": 0.29}, {"member": "GeH₄(g) → GeH₃* + H*", "r²SCAN+rVV10": 0.55, "CCSD(T) on a cluster": 0.71, "HSE06-D3(BJ)": 0.59, "rev-vdW-DF2": 0.61, "RPBE": 0.63, "ωB97M-V": 0.76}, {"member": "Ge₂H₆(g) → GeH₃* + GeH₃*", "r²SCAN+rVV10": 0.55, "HSE06-D3(BJ)": 0.45, "rev-vdW-DF2": 0.54, "RPBE": 0.86, "ωB97M-V": 0.55}, {"member": "Ge₂H₆(g) → Ge₂H₅* + H*", "r²SCAN+rVV10": 0.52, "HSE06-D3(BJ)": 0.58, "rev-vdW-DF2": 0.57, "RPBE": 0.37, "ωB97M-V": 0.73}, {"member": "H₂O(g) → OH* + H*", "r²SCAN+rVV10": 0.66, "CCSD(T) on a cluster": 0.81, "HSE06-D3(BJ)": 0.8, "rev-vdW-DF2": 0.71, "RPBE": 0.8, "ωB97M-V": 0.88}, {"member": "NH₃(g) → NH₂* + H*", "r²SCAN+rVV10": 1.19, "CCSD(T) on a cluster": 1.31, "HSE06-D3(BJ)": 1.31, "rev-vdW-DF2": 1.22, "RPBE": 1.28, "ωB97M-V": 1.41}, {"member": "PH₃(g) → PH₂* + H*", "r²SCAN+rVV10": 0.74, "CCSD(T) on a cluster": 0.91, "HSE06-D3(BJ)": 0.84, "rev-vdW-DF2": 0.79, "RPBE": 0.79, "ωB97M-V": 1.05}, {"member": "SbH₃(g) → SbH₂* + H*", "r²SCAN+rVV10": 0.46, "CCSD(T) on a cluster": 0.63, "HSE06-D3(BJ)": 0.61, "rev-vdW-DF2": 0.46, "RPBE": 0.42, "ωB97M-V on a cluster": 0.74}, {"member": "SiCl₄(g) → SiCl₃* + Cl*", "r²SCAN+rVV10": 0.53, "HSE06-D3(BJ)": 0.52, "rev-vdW-DF2": 0.52, "RPBE": 0.64, "ωB97M-V on a cluster": 0.62}, {"member": "SiHCl₃(g) → SiCl₃* + H*", "r²SCAN+rVV10": 0.51, "HSE06-D3(BJ)": 0.57, "rev-vdW-DF2": 0.59, "RPBE": 0.55, "ωB97M-V": 0.68}, {"member": "SiHCl₃(g) → SiHCl₂* + Cl*", "r²SCAN+rVV10": 0.36, "HSE06-D3(BJ)": 0.36, "rev-vdW-DF2": 0.41, "RPBE": 0.5, "ωB97M-V": 0.46}, {"member": "SiH₂Cl₂(g) → SiHCl₂* + H*", "r²SCAN+rVV10": 0.46, "HSE06-D3(BJ)": 0.49, "rev-vdW-DF2": 0.57, "RPBE": 0.61, "ωB97M-V": 0.69}, {"member": "SiH₂Cl₂(g) → SiH₂Cl* + Cl*", "r²SCAN+rVV10": 0.29, "HSE06-D3(BJ)": 0.3, "rev-vdW-DF2": 0.38, "RPBE": 0.44, "ωB97M-V": 0.42}, {"member": "SiH₃CH₃(g) → SiH₂CH₃* + H*", "r²SCAN+rVV10": 0.51, "CCSD(T) on a cluster": 0.62, "HSE06-D3(BJ)": 0.55, "rev-vdW-DF2": 0.63, "RPBE": 0.66, "ωB97M-V": 0.68}, {"member": "SiH₃CH₃(g) → SiH₃* + CH₃*", "r²SCAN+rVV10": 1.49, "CCSD(T) on a cluster": 1.54, "HSE06-D3(BJ)": 1.5, "rev-vdW-DF2": 1.46, "RPBE": 1.51, "ωB97M-V": 1.54}, {"member": "SiH₃Cl(g) → SiH₂Cl* + H*", "r²SCAN+rVV10": 0.34, "HSE06-D3(BJ)": 0.38, "rev-vdW-DF2": 0.47, "RPBE": 0.51, "ωB97M-V": 0.52}, {"member": "SiH₃Cl(g) → SiH₃* + Cl*", "r²SCAN+rVV10": 0.37, "HSE06-D3(BJ)": 0.38, "rev-vdW-DF2": 0.44, "RPBE": 0.48, "ωB97M-V": 0.51}, {"member": "SiH₄(g) → SiH₃* + H*", "r²SCAN+rVV10": 0.48, "CCSD(T) on a cluster": 0.63, "HSE06-D3(BJ)": 0.54, "rev-vdW-DF2": 0.61, "RPBE": 0.62, "ωB97M-V": 0.69}, {"member": "Si₂H₆(g) → SiH₃* + SiH₃*", "r²SCAN+rVV10": 0.82, "HSE06-D3(BJ)": 0.84, "rev-vdW-DF2": 0.88, "RPBE": 0.94, "ωB97M-V": 1.0}, {"member": "Si₂H₆(g) → Si₂H₅* + H*", "r²SCAN+rVV10": 0.4, "HSE06-D3(BJ)": 0.45, "rev-vdW-DF2": 0.49, "RPBE": 0.48, "ωB97M-V": 0.6}, {"member": "Si₃H₈(g) → SiH(SiH₃)₂* + H*", "r²SCAN+rVV10": 0.44, "HSE06-D3(BJ)": 0.49, "rev-vdW-DF2": 0.51, "RPBE": 0.48, "ωB97M-V": 0.66}, {"member": "Si₃H₈(g) → Si₂H₅* + SiH₃*", "r²SCAN+rVV10": 0.4, "HSE06-D3(BJ)": 0.29, "rev-vdW-DF2": 0.42, "RPBE": 0.79, "ωB97M-V": 0.37}, {"member": "SnCl₄(g) → SnCl₃* + Cl*", "note": "A path with no barrier was found."}, {"member": "SnH₄(g) → SnH₃* + H*", "r²SCAN+rVV10": 0.12, "CCSD(T) on a cluster": 0.18, "HSE06-D3(BJ)": 0.14, "rev-vdW-DF2": 0.19, "RPBE": 0.21, "ωB97M-V": 0.22}], "agreement": {"margin": 0.03, "all methods but RPBE and CCSD(T) on a cluster and ωB97M-V on a cluster": {"on_each_member's_sign": {"agree": 25, "disagree": 0, "too_close_to_tell": 1}, "on_each_pair's_order": {"agree": 254, "disagree": 22, "too_close_to_tell": 49}}, "all methods": {"on_each_member's_sign": {"agree": 25, "disagree": 0, "too_close_to_tell": 1}, "on_each_pair's_order": {"agree": 220, "disagree": 62, "too_close_to_tell": 43}}, "HSE06-D3(BJ) against r²SCAN+rVV10": {"on_each_member's_sign": {"agree": 26, "disagree": 0}, "on_each_pair's_order": {"agree": 280, "disagree": 11, "too_close_to_tell": 34}, "mean_difference": 0.0377, "mean_absolute_difference_as_percent_of_the_mean_size": 10.4, "mean_absolute_difference_in_changes_between_members_as_percent_of_their_mean_size": 21.8}, "rev-vdW-DF2 against r²SCAN+rVV10": {"on_each_member's_sign": {"agree": 26, "disagree": 0}, "on_each_pair's_order": {"agree": 270, "disagree": 7, "too_close_to_tell": 48}, "mean_difference": 0.0508, "mean_absolute_difference_as_percent_of_the_mean_size": 10.8, "mean_absolute_difference_in_changes_between_members_as_percent_of_their_mean_size": 17.6}, "ωB97M-V against r²SCAN+rVV10": {"on_each_member's_sign": {"agree": 22, "disagree": 0, "too_close_to_tell": 1}, "on_each_pair's_order": {"agree": 218, "disagree": 11, "too_close_to_tell": 24}, "mean_difference": 0.164, "mean_absolute_difference_as_percent_of_the_mean_size": 31.7, "mean_absolute_difference_in_changes_between_members_as_percent_of_their_mean_size": 35.6}, "RPBE against r²SCAN+rVV10": {"on_each_member's_sign": {"agree": 26, "disagree": 0}, "on_each_pair's_order": {"agree": 247, "disagree": 32, "too_close_to_tell": 46}, "mean_difference": 0.0962, "mean_absolute_difference_as_percent_of_the_mean_size": 21.4, "mean_absolute_difference_in_changes_between_members_as_percent_of_their_mean_size": 36.0}, "CCSD(T) on a cluster against r²SCAN+rVV10": {"on_each_member's_sign": {"agree": 10, "disagree": 0, "too_close_to_tell": 1}, "on_each_pair's_order": {"agree": 52, "disagree": 0, "too_close_to_tell": 3}, "mean_difference": 0.111, "mean_absolute_difference_as_percent_of_the_mean_size": 19.5, "mean_absolute_difference_in_changes_between_members_as_percent_of_their_mean_size": 16.0}, "ωB97M-V on a cluster against r²SCAN+rVV10": {"on_each_member's_sign": {"agree": 3, "disagree": 0}, "on_each_pair's_order": {"agree": 2, "disagree": 1}, "mean_difference": 0.157, "mean_absolute_difference_as_percent_of_the_mean_size": 39.8, "mean_absolute_difference_in_changes_between_members_as_percent_of_their_mean_size": 55.9}}}, {"quantity": "the largest rise on the whole way from the reactants to the products, any desorption included, in eV", "methods_and_checks": [{"for": ["AsH₂C(CH₃)₃(g) → AsHC(CH₃)₃* + H*", "BCl₃(g) → BCl₂* + Cl*", "GaCl₃(g) → GaCl₂* + Cl*", "Ge₂H₆(g) → GeH₃* + GeH₃*", "Ge₂H₆(g) → Ge₂H₅* + H*", "SiHCl₃(g) → SiCl₃* + H*", "SiHCl₃(g) → SiHCl₂* + Cl*", "SiH₂Cl₂(g) → SiHCl₂* + H*", "SiH₂Cl₂(g) → SiH₂Cl* + Cl*", "SiH₃Cl(g) → SiH₂Cl* + H*", "SiH₃Cl(g) → SiH₃* + Cl*", "Si₂H₆(g) → SiH₃* + SiH₃*", "Si₂H₆(g) → Si₂H₅* + H*", "Si₃H₈(g) → SiH(SiH₃)₂* + H*", "Si₃H₈(g) → Si₂H₅* + SiH₃*", "SnCl₄(g) → SnCl₃* + Cl*"], "about": "Plane-wave PAW DFT on slabs in the DFT code, with no zero-point terms. A learned potential proposed the structures, r²SCAN+rVV10 converged them, and any other method is a single point on those. This sort of step missed our check against measurements. Against 3 measured activation energies of hydrides' and HCl's sticking on Si(001) and Ge(001), with zero-point terms added and the lowest of our mechanisms for each, r²SCAN+rVV10 was off by 0.33 eV on average (98% of their mean size), and too low in each. On the same structures the error was 0.26 eV (77%) in HSE06-D3(BJ), 0.21 eV (62%) in rev-vdW-DF2, 0.19 eV (57%) in RPBE. An apparent activation energy of sticking is only a rough measure of the saddle's energy from the gas. RPBE has no dispersion term, so can put a state that dispersion binds, as it does a large adsorbed molecule, far too high. The methods' agreement is therefore also counted without it."}, {"for": ["AsH₃(g) → AsH₂* + H*", "BH₃(g) → BH₂* + H*", "B₂H₆(g) → BH₃* + BH₃(g)", "Ga(CH₃)₃(g) → Ga(CH₃)₂* + CH₃*", "GeCl₄(g) → GeCl₃* + Cl*", "GeH₄(g) → GeH₃* + H*", "H₂O(g) → OH* + H*", "NH₃(g) → NH₂* + H*", "PH₃(g) → PH₂* + H*", "SbH₃(g) → SbH₂* + H*", "SiCl₄(g) → SiCl₃* + Cl*", "SiH₃CH₃(g) → SiH₂CH₃* + H*", "SiH₃CH₃(g) → SiH₃* + CH₃*", "SiH₄(g) → SiH₃* + H*", "SnH₄(g) → SnH₃* + H*"], "about": "Plane-wave PAW DFT on slabs in the DFT code, with no zero-point terms. A learned potential proposed the structures, r²SCAN+rVV10 converged them, and any other method is a single point on those. This sort of step missed our check against measurements. Against 3 measured activation energies of hydrides' and HCl's sticking on Si(001) and Ge(001), with zero-point terms added and the lowest of our mechanisms for each, r²SCAN+rVV10 was off by 0.33 eV on average (98% of their mean size), and too low in each. On the same structures the error was 0.26 eV (77%) in HSE06-D3(BJ), 0.21 eV (62%) in rev-vdW-DF2, 0.19 eV (57%) in RPBE. An apparent activation energy of sticking is only a rough measure of the saddle's energy from the gas. RPBE has no dispersion term, so can put a state that dispersion binds, as it does a large adsorbed molecule, far too high. The methods' agreement is therefore also counted without it. A value “on a cluster” is a hybrid's on the slab, corrected to the named method on a cluster that is cut from it, and so isn't independent of that hybrid's."}], "members": [{"member": "AsH₂C(CH₃)₃(g) → AsHC(CH₃)₃* + H*", "r²SCAN+rVV10": 0.61, "HSE06-D3(BJ)": 0.71, "rev-vdW-DF2": 0.63, "RPBE": 0.59, "ωB97M-V": 0.95}, {"member": "AsH₃(g) → AsH₂* + H*", "r²SCAN+rVV10": 0.61, "CCSD(T) on a cluster": 0.75, "HSE06-D3(BJ)": 0.69, "rev-vdW-DF2": 0.64, "RPBE": 0.65, "ωB97M-V": 0.89}, {"member": "BCl₃(g) → BCl₂* + Cl*", "note": "No saddle was found.", "r²SCAN+rVV10": 0.0}, {"member": "BH₃(g) → BH₂* + H*", "r²SCAN+rVV10": 0.06, "CCSD(T) on a cluster": 0.0, "HSE06-D3(BJ)": 0.06, "rev-vdW-DF2": 0.08, "RPBE": 0.09, "ωB97M-V": 0.0}, {"member": "B₂H₆(g) → BH₃* + BH₃(g)", "r²SCAN+rVV10": 0.83, "CCSD(T) on a cluster": 0.69, "HSE06-D3(BJ)": 0.95, "rev-vdW-DF2": 1.01, "RPBE": 0.9, "ωB97M-V": 0.8}, {"member": "Ga(CH₃)₃(g) → Ga(CH₃)₂* + CH₃*", "note": "A path with no barrier was found. The rise from the adsorbed complex is unknown."}, {"member": "GaCl₃(g) → GaCl₂* + Cl*", "note": "No saddle was found, and the barrier is unknown."}, {"member": "GeCl₄(g) → GeCl₃* + Cl*", "r²SCAN+rVV10": 0.19, "HSE06-D3(BJ)": 0.2, "rev-vdW-DF2": 0.16, "RPBE": 0.47, "ωB97M-V on a cluster": 0.29}, {"member": "GeH₄(g) → GeH₃* + H*", "r²SCAN+rVV10": 0.55, "CCSD(T) on a cluster": 0.71, "HSE06-D3(BJ)": 0.59, "rev-vdW-DF2": 0.61, "RPBE": 0.68, "ωB97M-V": 0.76}, {"member": "Ge₂H₆(g) → GeH₃* + GeH₃*", "r²SCAN+rVV10": 0.55, "HSE06-D3(BJ)": 0.45, "rev-vdW-DF2": 0.54, "RPBE": 1.0, "ωB97M-V": 0.55}, {"member": "Ge₂H₆(g) → Ge₂H₅* + H*", "r²SCAN+rVV10": 0.52, "HSE06-D3(BJ)": 0.58, "rev-vdW-DF2": 0.57, "RPBE": 0.62, "ωB97M-V": 0.73}, {"member": "H₂O(g) → OH* + H*", "r²SCAN+rVV10": 0.66, "CCSD(T) on a cluster": 0.81, "HSE06-D3(BJ)": 0.8, "rev-vdW-DF2": 0.71, "RPBE": 0.8, "ωB97M-V": 0.88}, {"member": "NH₃(g) → NH₂* + H*", "r²SCAN+rVV10": 1.19, "CCSD(T) on a cluster": 1.31, "HSE06-D3(BJ)": 1.31, "rev-vdW-DF2": 1.22, "RPBE": 1.28, "ωB97M-V": 1.41}, {"member": "PH₃(g) → PH₂* + H*", "r²SCAN+rVV10": 0.74, "CCSD(T) on a cluster": 0.91, "HSE06-D3(BJ)": 0.84, "rev-vdW-DF2": 0.79, "RPBE": 0.79, "ωB97M-V": 1.05}, {"member": "SbH₃(g) → SbH₂* + H*", "r²SCAN+rVV10": 0.46, "CCSD(T) on a cluster": 0.63, "HSE06-D3(BJ)": 0.61, "rev-vdW-DF2": 0.46, "RPBE": 0.42, "ωB97M-V on a cluster": 0.74}, {"member": "SiCl₄(g) → SiCl₃* + Cl*", "r²SCAN+rVV10": 0.53, "HSE06-D3(BJ)": 0.52, "rev-vdW-DF2": 0.52, "RPBE": 0.92, "ωB97M-V on a cluster": 0.62}, {"member": "SiHCl₃(g) → SiCl₃* + H*", "r²SCAN+rVV10": 0.51, "HSE06-D3(BJ)": 0.57, "rev-vdW-DF2": 0.59, "RPBE": 0.91, "ωB97M-V": 0.68}, {"member": "SiHCl₃(g) → SiHCl₂* + Cl*", "r²SCAN+rVV10": 0.36, "HSE06-D3(BJ)": 0.36, "rev-vdW-DF2": 0.41, "RPBE": 0.65, "ωB97M-V": 0.46}, {"member": "SiH₂Cl₂(g) → SiHCl₂* + H*", "r²SCAN+rVV10": 0.46, "HSE06-D3(BJ)": 0.49, "rev-vdW-DF2": 0.57, "RPBE": 0.73, "ωB97M-V": 0.69}, {"member": "SiH₂Cl₂(g) → SiH₂Cl* + Cl*", "r²SCAN+rVV10": 0.29, "HSE06-D3(BJ)": 0.3, "rev-vdW-DF2": 0.38, "RPBE": 0.52, "ωB97M-V": 0.42}, {"member": "SiH₃CH₃(g) → SiH₂CH₃* + H*", "r²SCAN+rVV10": 0.51, "CCSD(T) on a cluster": 0.62, "HSE06-D3(BJ)": 0.55, "rev-vdW-DF2": 0.63, "RPBE": 0.7, "ωB97M-V": 0.68}, {"member": "SiH₃CH₃(g) → SiH₃* + CH₃*", "r²SCAN+rVV10": 1.49, "CCSD(T) on a cluster": 1.54, "HSE06-D3(BJ)": 1.5, "rev-vdW-DF2": 1.46, "RPBE": 1.7, "ωB97M-V": 1.54}, {"member": "SiH₃Cl(g) → SiH₂Cl* + H*", "r²SCAN+rVV10": 0.34, "HSE06-D3(BJ)": 0.38, "rev-vdW-DF2": 0.47, "RPBE": 0.57, "ωB97M-V": 0.52}, {"member": "SiH₃Cl(g) → SiH₃* + Cl*", "r²SCAN+rVV10": 0.37, "HSE06-D3(BJ)": 0.38, "rev-vdW-DF2": 0.44, "RPBE": 0.54, "ωB97M-V": 0.51}, {"member": "SiH₄(g) → SiH₃* + H*", "r²SCAN+rVV10": 0.48, "CCSD(T) on a cluster": 0.63, "HSE06-D3(BJ)": 0.54, "rev-vdW-DF2": 0.61, "RPBE": 0.69, "ωB97M-V": 0.69}, {"member": "Si₂H₆(g) → SiH₃* + SiH₃*", "r²SCAN+rVV10": 0.82, "HSE06-D3(BJ)": 0.84, "rev-vdW-DF2": 0.88, "RPBE": 1.11, "ωB97M-V": 1.0}, {"member": "Si₂H₆(g) → Si₂H₅* + H*", "r²SCAN+rVV10": 0.4, "HSE06-D3(BJ)": 0.45, "rev-vdW-DF2": 0.49, "RPBE": 0.65, "ωB97M-V": 0.6}, {"member": "Si₃H₈(g) → SiH(SiH₃)₂* + H*", "r²SCAN+rVV10": 0.44, "HSE06-D3(BJ)": 0.49, "rev-vdW-DF2": 0.51, "RPBE": 0.65, "ωB97M-V": 0.66}, {"member": "Si₃H₈(g) → Si₂H₅* + SiH₃*", "r²SCAN+rVV10": 0.4, "HSE06-D3(BJ)": 0.29, "rev-vdW-DF2": 0.42, "RPBE": 1.0, "ωB97M-V": 0.37}, {"member": "SnCl₄(g) → SnCl₃* + Cl*", "note": "No saddle was found.", "r²SCAN+rVV10": 0.0}, {"member": "SnH₄(g) → SnH₃* + H*", "r²SCAN+rVV10": 0.12, "CCSD(T) on a cluster": 0.18, "HSE06-D3(BJ)": 0.14, "rev-vdW-DF2": 0.19, "RPBE": 0.21, "ωB97M-V": 0.22}], "agreement": {"margin": 0.03, "all methods but RPBE and CCSD(T) on a cluster and ωB97M-V on a cluster": {"on_each_member's_sign": {"agree": 26, "disagree": 0, "too_close_to_tell": 1}, "on_each_pair's_order": {"agree": 275, "disagree": 27, "too_close_to_tell": 49}}, "all methods": {"on_each_member's_sign": {"agree": 26, "disagree": 0, "too_close_to_tell": 1}, "on_each_pair's_order": {"agree": 219, "disagree": 87, "too_close_to_tell": 45}}, "HSE06-D3(BJ) against r²SCAN+rVV10": {"on_each_member's_sign": {"agree": 27, "disagree": 0}, "on_each_pair's_order": {"agree": 305, "disagree": 11, "too_close_to_tell": 35}, "mean_difference": 0.0407, "mean_absolute_difference_as_percent_of_the_mean_size": 10.6, "mean_absolute_difference_in_changes_between_members_as_percent_of_their_mean_size": 21.8}, "rev-vdW-DF2 against r²SCAN+rVV10": {"on_each_member's_sign": {"agree": 27, "disagree": 0}, "on_each_pair's_order": {"agree": 295, "disagree": 7, "too_close_to_tell": 49}, "mean_difference": 0.0556, "mean_absolute_difference_as_percent_of_the_mean_size": 11.5, "mean_absolute_difference_in_changes_between_members_as_percent_of_their_mean_size": 19.1}, "ωB97M-V against r²SCAN+rVV10": {"on_each_member's_sign": {"agree": 23, "disagree": 0, "too_close_to_tell": 1}, "on_each_pair's_order": {"agree": 236, "disagree": 15, "too_close_to_tell": 25}, "mean_difference": 0.156, "mean_absolute_difference_as_percent_of_the_mean_size": 30.0, "mean_absolute_difference_in_changes_between_members_as_percent_of_their_mean_size": 37.2}, "RPBE against r²SCAN+rVV10": {"on_each_member's_sign": {"agree": 27, "disagree": 0}, "on_each_pair's_order": {"agree": 254, "disagree": 47, "too_close_to_tell": 50}, "mean_difference": 0.198, "mean_absolute_difference_as_percent_of_the_mean_size": 37.8, "mean_absolute_difference_in_changes_between_members_as_percent_of_their_mean_size": 54.1}, "CCSD(T) on a cluster against r²SCAN+rVV10": {"on_each_member's_sign": {"agree": 11, "disagree": 0, "too_close_to_tell": 1}, "on_each_pair's_order": {"agree": 59, "disagree": 3, "too_close_to_tell": 4}, "mean_difference": 0.09, "mean_absolute_difference_as_percent_of_the_mean_size": 19.2, "mean_absolute_difference_in_changes_between_members_as_percent_of_their_mean_size": 23.0}, "ωB97M-V on a cluster against r²SCAN+rVV10": {"on_each_member's_sign": {"agree": 3, "disagree": 0}, "on_each_pair's_order": {"agree": 2, "disagree": 1}, "mean_difference": 0.157, "mean_absolute_difference_as_percent_of_the_mean_size": 39.8, "mean_absolute_difference_in_changes_between_members_as_percent_of_their_mean_size": 55.9}}}, {"quantity": "the saddle's energy from the gas, in eV", "methods_and_checks": [{"for": ["AsH₂C(CH₃)₃(g) → AsHC(CH₃)₃* + H*", "BCl₃(g) → BCl₂* + Cl*", "GaCl₃(g) → GaCl₂* + Cl*", "Ge₂H₆(g) → GeH₃* + GeH₃*", "Ge₂H₆(g) → Ge₂H₅* + H*", "SiHCl₃(g) → SiCl₃* + H*", "SiHCl₃(g) → SiHCl₂* + Cl*", "SiH₂Cl₂(g) → SiHCl₂* + H*", "SiH₂Cl₂(g) → SiH₂Cl* + Cl*", "SiH₃Cl(g) → SiH₂Cl* + H*", "SiH₃Cl(g) → SiH₃* + Cl*", "Si₂H₆(g) → SiH₃* + SiH₃*", "Si₂H₆(g) → Si₂H₅* + H*", "Si₃H₈(g) → SiH(SiH₃)₂* + H*", "Si₃H₈(g) → Si₂H₅* + SiH₃*", "SnCl₄(g) → SnCl₃* + Cl*"], "about": "Plane-wave PAW DFT on slabs in the DFT code, with no zero-point terms. A learned potential proposed the structures, r²SCAN+rVV10 converged them, and any other method is a single point on those. This sort of step missed our check against measurements. Against 3 measured activation energies of hydrides' and HCl's sticking on Si(001) and Ge(001), with zero-point terms added and the lowest of our mechanisms for each, r²SCAN+rVV10 was off by 0.33 eV on average (98% of their mean size), and too low in each. On the same structures the error was 0.26 eV (77%) in HSE06-D3(BJ), 0.21 eV (62%) in rev-vdW-DF2, 0.19 eV (57%) in RPBE. An apparent activation energy of sticking is only a rough measure of the saddle's energy from the gas. RPBE has no dispersion term, so can put a state that dispersion binds, as it does a large adsorbed molecule, far too high. The methods' agreement is therefore also counted without it."}, {"for": ["AsH₃(g) → AsH₂* + H*", "BH₃(g) → BH₂* + H*", "B₂H₆(g) → BH₃* + BH₃(g)", "Ga(CH₃)₃(g) → Ga(CH₃)₂* + CH₃*", "GeCl₄(g) → GeCl₃* + Cl*", "GeH₄(g) → GeH₃* + H*", "H₂O(g) → OH* + H*", "NH₃(g) → NH₂* + H*", "PH₃(g) → PH₂* + H*", "SbH₃(g) → SbH₂* + H*", "SiCl₄(g) → SiCl₃* + Cl*", "SiH₃CH₃(g) → SiH₂CH₃* + H*", "SiH₃CH₃(g) → SiH₃* + CH₃*", "SiH₄(g) → SiH₃* + H*", "SnH₄(g) → SnH₃* + H*"], "about": "Plane-wave PAW DFT on slabs in the DFT code, with no zero-point terms. A learned potential proposed the structures, r²SCAN+rVV10 converged them, and any other method is a single point on those. This sort of step missed our check against measurements. Against 3 measured activation energies of hydrides' and HCl's sticking on Si(001) and Ge(001), with zero-point terms added and the lowest of our mechanisms for each, r²SCAN+rVV10 was off by 0.33 eV on average (98% of their mean size), and too low in each. On the same structures the error was 0.26 eV (77%) in HSE06-D3(BJ), 0.21 eV (62%) in rev-vdW-DF2, 0.19 eV (57%) in RPBE. An apparent activation energy of sticking is only a rough measure of the saddle's energy from the gas. RPBE has no dispersion term, so can put a state that dispersion binds, as it does a large adsorbed molecule, far too high. The methods' agreement is therefore also counted without it. A value “on a cluster” is a hybrid's on the slab, corrected to the named method on a cluster that is cut from it, and so isn't independent of that hybrid's."}], "members": [{"member": "AsH₂C(CH₃)₃(g) → AsHC(CH₃)₃* + H*", "r²SCAN+rVV10": -0.63, "HSE06-D3(BJ)": -0.76, "rev-vdW-DF2": -0.46, "RPBE": 0.3, "ωB97M-V": -0.39}, {"member": "AsH₃(g) → AsH₂* + H*", "r²SCAN+rVV10": -0.15, "CCSD(T) on a cluster": -0.01, "HSE06-D3(BJ)": -0.25, "rev-vdW-DF2": 0.0, "RPBE": 0.42, "ωB97M-V": 0.08}, {"member": "BCl₃(g) → BCl₂* + Cl*", "note": "A path with no barrier was found."}, {"member": "BH₃(g) → BH₂* + H*", "r²SCAN+rVV10": -1.6, "CCSD(T) on a cluster": -1.54, "HSE06-D3(BJ)": -1.59, "rev-vdW-DF2": -1.29, "RPBE": -0.95, "ωB97M-V": -1.55}, {"member": "B₂H₆(g) → BH₃* + BH₃(g)", "note": "Only a part of the step has a saddle."}, {"member": "Ga(CH₃)₃(g) → Ga(CH₃)₂* + CH₃*", "note": "A path with no barrier was found."}, {"member": "GaCl₃(g) → GaCl₂* + Cl*", "note": "No saddle was found, and the barrier is unknown."}, {"member": "GeCl₄(g) → GeCl₃* + Cl*", "r²SCAN+rVV10": -0.25, "HSE06-D3(BJ)": -0.38, "rev-vdW-DF2": -0.26, "RPBE": 0.47, "ωB97M-V on a cluster": -0.28}, {"member": "GeH₄(g) → GeH₃* + H*", "r²SCAN+rVV10": 0.22, "CCSD(T) on a cluster": 0.4, "HSE06-D3(BJ)": 0.16, "rev-vdW-DF2": 0.31, "RPBE": 0.68, "ωB97M-V": 0.37}, {"member": "Ge₂H₆(g) → GeH₃* + GeH₃*", "r²SCAN+rVV10": 0.05, "HSE06-D3(BJ)": -0.21, "rev-vdW-DF2": 0.07, "RPBE": 1.0, "ωB97M-V": -0.03}, {"member": "Ge₂H₆(g) → Ge₂H₅* + H*", "r²SCAN+rVV10": -0.01, "HSE06-D3(BJ)": -0.13, "rev-vdW-DF2": 0.07, "RPBE": 0.62, "ωB97M-V": 0.1}, {"member": "H₂O(g) → OH* + H*", "r²SCAN+rVV10": 0.03, "CCSD(T) on a cluster": 0.25, "HSE06-D3(BJ)": 0.22, "rev-vdW-DF2": 0.2, "RPBE": 0.56, "ωB97M-V": 0.2}, {"member": "NH₃(g) → NH₂* + H*", "r²SCAN+rVV10": 0.03, "CCSD(T) on a cluster": 0.17, "HSE06-D3(BJ)": 0.15, "rev-vdW-DF2": 0.2, "RPBE": 0.6, "ωB97M-V": 0.19}, {"member": "PH₃(g) → PH₂* + H*", "r²SCAN+rVV10": -0.24, "CCSD(T) on a cluster": -0.04, "HSE06-D3(BJ)": -0.26, "rev-vdW-DF2": -0.07, "RPBE": 0.36, "ωB97M-V": 0.07}, {"member": "SbH₃(g) → SbH₂* + H*", "r²SCAN+rVV10": -0.3, "CCSD(T) on a cluster": -0.2, "HSE06-D3(BJ)": -0.38, "rev-vdW-DF2": -0.2, "RPBE": 0.22, "ωB97M-V on a cluster": -0.15}, {"member": "SiCl₄(g) → SiCl₃* + Cl*", "r²SCAN+rVV10": 0.11, "HSE06-D3(BJ)": -0.07, "rev-vdW-DF2": 0.11, "RPBE": 0.92, "ωB97M-V on a cluster": 0.05}, {"member": "SiHCl₃(g) → SiCl₃* + H*", "r²SCAN+rVV10": 0.16, "HSE06-D3(BJ)": 0.03, "rev-vdW-DF2": 0.23, "RPBE": 0.91, "ωB97M-V": 0.24}, {"member": "SiHCl₃(g) → SiHCl₂* + Cl*", "r²SCAN+rVV10": -0.04, "HSE06-D3(BJ)": -0.18, "rev-vdW-DF2": 0.02, "RPBE": 0.65, "ωB97M-V": -0.06}, {"member": "SiH₂Cl₂(g) → SiHCl₂* + H*", "r²SCAN+rVV10": 0.03, "HSE06-D3(BJ)": -0.05, "rev-vdW-DF2": 0.17, "RPBE": 0.73, "ωB97M-V": 0.15}, {"member": "SiH₂Cl₂(g) → SiH₂Cl* + Cl*", "r²SCAN+rVV10": -0.13, "HSE06-D3(BJ)": -0.23, "rev-vdW-DF2": -0.01, "RPBE": 0.52, "ωB97M-V": -0.1}, {"member": "SiH₃CH₃(g) → SiH₂CH₃* + H*", "r²SCAN+rVV10": 0.05, "CCSD(T) on a cluster": 0.17, "HSE06-D3(BJ)": 0.0, "rev-vdW-DF2": 0.21, "RPBE": 0.7, "ωB97M-V": 0.15}, {"member": "SiH₃CH₃(g) → SiH₃* + CH₃*", "r²SCAN+rVV10": 1.01, "CCSD(T) on a cluster": 1.04, "HSE06-D3(BJ)": 0.9, "rev-vdW-DF2": 1.01, "RPBE": 1.7, "ωB97M-V": 0.97}, {"member": "SiH₃Cl(g) → SiH₂Cl* + H*", "r²SCAN+rVV10": -0.03, "HSE06-D3(BJ)": -0.1, "rev-vdW-DF2": 0.14, "RPBE": 0.57, "ωB97M-V": 0.1}, {"member": "SiH₃Cl(g) → SiH₃* + Cl*", "r²SCAN+rVV10": -0.05, "HSE06-D3(BJ)": -0.14, "rev-vdW-DF2": 0.04, "RPBE": 0.54, "ωB97M-V": -0.02}, {"member": "SiH₄(g) → SiH₃* + H*", "r²SCAN+rVV10": 0.18, "CCSD(T) on a cluster": 0.33, "HSE06-D3(BJ)": 0.14, "rev-vdW-DF2": 0.33, "RPBE": 0.69, "ωB97M-V": 0.31}, {"member": "Si₂H₆(g) → SiH₃* + SiH₃*", "r²SCAN+rVV10": 0.39, "HSE06-D3(BJ)": 0.25, "rev-vdW-DF2": 0.5, "RPBE": 1.11, "ωB97M-V": 0.46}, {"member": "Si₂H₆(g) → Si₂H₅* + H*", "r²SCAN+rVV10": -0.03, "HSE06-D3(BJ)": -0.14, "rev-vdW-DF2": 0.11, "RPBE": 0.65, "ωB97M-V": 0.06}, {"member": "Si₃H₈(g) → SiH(SiH₃)₂* + H*", "r²SCAN+rVV10": -0.09, "HSE06-D3(BJ)": -0.25, "rev-vdW-DF2": 0.0, "RPBE": 0.65, "ωB97M-V": 0.0}, {"member": "Si₃H₈(g) → Si₂H₅* + SiH₃*", "r²SCAN+rVV10": -0.16, "HSE06-D3(BJ)": -0.49, "rev-vdW-DF2": -0.14, "RPBE": 1.0, "ωB97M-V": -0.32}, {"member": "SnCl₄(g) → SnCl₃* + Cl*", "note": "A path with no barrier was found."}, {"member": "SnH₄(g) → SnH₃* + H*", "r²SCAN+rVV10": -0.39, "CCSD(T) on a cluster": -0.32, "HSE06-D3(BJ)": -0.47, "rev-vdW-DF2": -0.23, "RPBE": 0.18, "ωB97M-V": -0.32}], "agreement": {"margin": 0.03, "all methods but RPBE and CCSD(T) on a cluster and ωB97M-V on a cluster": {"on_each_member's_sign": {"agree": 10, "disagree": 9, "too_close_to_tell": 7}, "on_each_pair's_order": {"agree": 250, "disagree": 27, "too_close_to_tell": 48}}, "all methods": {"on_each_member's_sign": {"agree": 5, "disagree": 17, "too_close_to_tell": 4}, "on_each_pair's_order": {"agree": 202, "disagree": 80, "too_close_to_tell": 43}}, "HSE06-D3(BJ) against r²SCAN+rVV10": {"on_each_member's_sign": {"agree": 16, "disagree": 2, "too_close_to_tell": 8}, "on_each_pair's_order": {"agree": 270, "disagree": 14, "too_close_to_tell": 41}, "mean_difference": -0.0919, "mean_absolute_difference_as_percent_of_the_mean_size": 47.6, "mean_absolute_difference_in_changes_between_members_as_percent_of_their_mean_size": 26.0}, "rev-vdW-DF2 against r²SCAN+rVV10": {"on_each_member's_sign": {"agree": 15, "disagree": 1, "too_close_to_tell": 10}, "on_each_pair's_order": {"agree": 276, "disagree": 8, "too_close_to_tell": 41}, "mean_difference": 0.112, "mean_absolute_difference_as_percent_of_the_mean_size": 45.9, "mean_absolute_difference_in_changes_between_members_as_percent_of_their_mean_size": 19.9}, "ωB97M-V against r²SCAN+rVV10": {"on_each_member's_sign": {"agree": 12, "disagree": 2, "too_close_to_tell": 9}, "on_each_pair's_order": {"agree": 204, "disagree": 14, "too_close_to_tell": 35}, "mean_difference": 0.0896, "mean_absolute_difference_as_percent_of_the_mean_size": 46.7, "mean_absolute_difference_in_changes_between_members_as_percent_of_their_mean_size": 28.0}, "RPBE against r²SCAN+rVV10": {"on_each_member's_sign": {"agree": 9, "disagree": 11, "too_close_to_tell": 6}, "on_each_pair's_order": {"agree": 250, "disagree": 35, "too_close_to_tell": 40}, "mean_difference": 0.678, "mean_absolute_difference_as_percent_of_the_mean_size": 277.4, "mean_absolute_difference_in_changes_between_members_as_percent_of_their_mean_size": 40.2}, "CCSD(T) on a cluster against r²SCAN+rVV10": {"on_each_member's_sign": {"agree": 8, "disagree": 0, "too_close_to_tell": 3}, "on_each_pair's_order": {"agree": 51, "disagree": 0, "too_close_to_tell": 4}, "mean_difference": 0.128, "mean_absolute_difference_as_percent_of_the_mean_size": 33.6, "mean_absolute_difference_in_changes_between_members_as_percent_of_their_mean_size": 11.1}, "ωB97M-V on a cluster against r²SCAN+rVV10": {"on_each_member's_sign": {"agree": 3, "disagree": 0}, "on_each_pair's_order": {"agree": 2, "disagree": 1}, "mean_difference": 0.02, "mean_absolute_difference_as_percent_of_the_mean_size": 36.4, "mean_absolute_difference_in_changes_between_members_as_percent_of_their_mean_size": 51.2}}}, {"quantity": "the adsorption energy, in eV", "methods_and_checks": [{"for": ["AsH₂C(CH₃)₃(g) → AsHC(CH₃)₃* + H*", "Ge₂H₆(g) → GeH₃* + GeH₃*", "Ge₂H₆(g) → Ge₂H₅* + H*", "SiHCl₃(g) → SiCl₃* + H*", "SiHCl₃(g) → SiHCl₂* + Cl*", "SiH₂Cl₂(g) → SiHCl₂* + H*", "SiH₂Cl₂(g) → SiH₂Cl* + Cl*", "SiH₃Cl(g) → SiH₂Cl* + H*", "SiH₃Cl(g) → SiH₃* + Cl*", "Si₂H₆(g) → SiH₃* + SiH₃*", "Si₂H₆(g) → Si₂H₅* + H*", "Si₃H₈(g) → SiH(SiH₃)₂* + H*", "Si₃H₈(g) → Si₂H₅* + SiH₃*"], "about": "Plane-wave PAW DFT on slabs in the DFT code, with no zero-point terms. A learned potential proposed the structures, r²SCAN+rVV10 converged them, and any other method is a single point on those. This sort of step missed our check against measurements. Against 3 measured activation energies of hydrides' and HCl's sticking on Si(001) and Ge(001), with zero-point terms added and the lowest of our mechanisms for each, r²SCAN+rVV10 was off by 0.33 eV on average (98% of their mean size), and too low in each. On the same structures the error was 0.26 eV (77%) in HSE06-D3(BJ), 0.21 eV (62%) in rev-vdW-DF2, 0.19 eV (57%) in RPBE. An apparent activation energy of sticking is only a rough measure of the saddle's energy from the gas. RPBE has no dispersion term, so can put a state that dispersion binds, as it does a large adsorbed molecule, far too high. The methods' agreement is therefore also counted without it."}, {"for": ["AsH₃(g) → AsH₂* + H*", "BH₃(g) → BH₂* + H*", "B₂H₆(g) → BH₃* + BH₃(g)", "Ga(CH₃)₃(g) → Ga(CH₃)₂* + CH₃*", "GeCl₄(g) → GeCl₃* + Cl*", "GeH₄(g) → GeH₃* + H*", "H₂O(g) → OH* + H*", "NH₃(g) → NH₂* + H*", "PH₃(g) → PH₂* + H*", "SbH₃(g) → SbH₂* + H*", "SiCl₄(g) → SiCl₃* + Cl*", "SiH₃CH₃(g) → SiH₂CH₃* + H*", "SiH₃CH₃(g) → SiH₃* + CH₃*", "SiH₄(g) → SiH₃* + H*", "SnH₄(g) → SnH₃* + H*"], "about": "Plane-wave PAW DFT on slabs in the DFT code, with no zero-point terms. A learned potential proposed the structures, r²SCAN+rVV10 converged them, and any other method is a single point on those. This sort of step missed our check against measurements. Against 3 measured activation energies of hydrides' and HCl's sticking on Si(001) and Ge(001), with zero-point terms added and the lowest of our mechanisms for each, r²SCAN+rVV10 was off by 0.33 eV on average (98% of their mean size), and too low in each. On the same structures the error was 0.26 eV (77%) in HSE06-D3(BJ), 0.21 eV (62%) in rev-vdW-DF2, 0.19 eV (57%) in RPBE. An apparent activation energy of sticking is only a rough measure of the saddle's energy from the gas. RPBE has no dispersion term, so can put a state that dispersion binds, as it does a large adsorbed molecule, far too high. The methods' agreement is therefore also counted without it. A value “on a cluster” is a hybrid's on the slab, corrected to the named method on a cluster that is cut from it, and so isn't independent of that hybrid's."}], "members": [{"member": "AsH₂C(CH₃)₃(g) → AsHC(CH₃)₃* + H*", "r²SCAN+rVV10": -1.24, "HSE06-D3(BJ)": -1.47, "rev-vdW-DF2": -1.09, "RPBE": -0.29, "ωB97M-V": -1.34}, {"member": "AsH₃(g) → AsH₂* + H*", "r²SCAN+rVV10": -0.76, "CCSD(T) on a cluster": -0.77, "HSE06-D3(BJ)": -0.94, "rev-vdW-DF2": -0.65, "RPBE": -0.23, "ωB97M-V": -0.81}, {"member": "BH₃(g) → BH₂* + H*", "r²SCAN+rVV10": -1.66, "CCSD(T) on a cluster": -1.54, "HSE06-D3(BJ)": -1.65, "rev-vdW-DF2": -1.37, "RPBE": -1.04, "ωB97M-V": -1.54}, {"member": "B₂H₆(g) → BH₃* + BH₃(g)", "r²SCAN+rVV10": -0.33, "CCSD(T) on a cluster": -0.36, "HSE06-D3(BJ)": -0.42, "rev-vdW-DF2": -0.34, "RPBE": 0.18, "ωB97M-V": -0.43}, {"member": "Ga(CH₃)₃(g) → Ga(CH₃)₂* + CH₃*", "r²SCAN+rVV10": -0.69, "HSE06-D3(BJ)": -0.77, "rev-vdW-DF2": -0.59, "RPBE": 0.07, "ωB97M-V on a cluster": -0.7}, {"member": "GeCl₄(g) → GeCl₃* + Cl*", "r²SCAN+rVV10": -0.44, "HSE06-D3(BJ)": -0.58, "rev-vdW-DF2": -0.43, "RPBE": 0.21, "ωB97M-V on a cluster": -0.57}, {"member": "GeH₄(g) → GeH₃* + H*", "r²SCAN+rVV10": -0.33, "CCSD(T) on a cluster": -0.31, "HSE06-D3(BJ)": -0.43, "rev-vdW-DF2": -0.3, "RPBE": 0.05, "ωB97M-V": -0.38}, {"member": "Ge₂H₆(g) → GeH₃* + GeH₃*", "r²SCAN+rVV10": -0.5, "HSE06-D3(BJ)": -0.66, "rev-vdW-DF2": -0.47, "RPBE": 0.13, "ωB97M-V": -0.58}, {"member": "Ge₂H₆(g) → Ge₂H₅* + H*", "r²SCAN+rVV10": -0.53, "HSE06-D3(BJ)": -0.72, "rev-vdW-DF2": -0.5, "RPBE": 0.25, "ωB97M-V": -0.63}, {"member": "H₂O(g) → OH* + H*", "r²SCAN+rVV10": -0.63, "CCSD(T) on a cluster": -0.56, "HSE06-D3(BJ)": -0.58, "rev-vdW-DF2": -0.51, "RPBE": -0.23, "ωB97M-V": -0.68}, {"member": "NH₃(g) → NH₂* + H*", "r²SCAN+rVV10": -1.16, "CCSD(T) on a cluster": -1.14, "HSE06-D3(BJ)": -1.16, "rev-vdW-DF2": -1.02, "RPBE": -0.68, "ωB97M-V": -1.23}, {"member": "PH₃(g) → PH₂* + H*", "r²SCAN+rVV10": -0.98, "CCSD(T) on a cluster": -0.96, "HSE06-D3(BJ)": -1.1, "rev-vdW-DF2": -0.85, "RPBE": -0.43, "ωB97M-V": -0.98}, {"member": "SbH₃(g) → SbH₂* + H*", "r²SCAN+rVV10": -0.77, "CCSD(T) on a cluster": -0.83, "HSE06-D3(BJ)": -0.98, "rev-vdW-DF2": -0.66, "RPBE": -0.2, "ωB97M-V on a cluster": -0.89}, {"member": "SiCl₄(g) → SiCl₃* + Cl*", "r²SCAN+rVV10": -0.42, "HSE06-D3(BJ)": -0.59, "rev-vdW-DF2": -0.42, "RPBE": 0.28, "ωB97M-V on a cluster": -0.56}, {"member": "SiHCl₃(g) → SiCl₃* + H*", "r²SCAN+rVV10": -0.35, "HSE06-D3(BJ)": -0.54, "rev-vdW-DF2": -0.35, "RPBE": 0.36, "ωB97M-V": -0.45}, {"member": "SiHCl₃(g) → SiHCl₂* + Cl*", "r²SCAN+rVV10": -0.4, "HSE06-D3(BJ)": -0.54, "rev-vdW-DF2": -0.39, "RPBE": 0.15, "ωB97M-V": -0.52}, {"member": "SiH₂Cl₂(g) → SiHCl₂* + H*", "r²SCAN+rVV10": -0.42, "HSE06-D3(BJ)": -0.54, "rev-vdW-DF2": -0.4, "RPBE": 0.12, "ωB97M-V": -0.55}, {"member": "SiH₂Cl₂(g) → SiH₂Cl* + Cl*", "r²SCAN+rVV10": -0.41, "HSE06-D3(BJ)": -0.53, "rev-vdW-DF2": -0.39, "RPBE": 0.08, "ωB97M-V": -0.53}, {"member": "SiH₃CH₃(g) → SiH₂CH₃* + H*", "r²SCAN+rVV10": -0.46, "CCSD(T) on a cluster": -0.45, "HSE06-D3(BJ)": -0.56, "rev-vdW-DF2": -0.41, "RPBE": 0.04, "ωB97M-V": -0.53}, {"member": "SiH₃CH₃(g) → SiH₃* + CH₃*", "r²SCAN+rVV10": -0.48, "CCSD(T) on a cluster": -0.5, "HSE06-D3(BJ)": -0.6, "rev-vdW-DF2": -0.45, "RPBE": 0.19, "ωB97M-V": -0.57}, {"member": "SiH₃Cl(g) → SiH₂Cl* + H*", "r²SCAN+rVV10": -0.38, "HSE06-D3(BJ)": -0.48, "rev-vdW-DF2": -0.33, "RPBE": 0.06, "ωB97M-V": -0.42}, {"member": "SiH₃Cl(g) → SiH₃* + Cl*", "r²SCAN+rVV10": -0.42, "HSE06-D3(BJ)": -0.52, "rev-vdW-DF2": -0.4, "RPBE": 0.05, "ωB97M-V": -0.53}, {"member": "SiH₄(g) → SiH₃* + H*", "r²SCAN+rVV10": -0.31, "CCSD(T) on a cluster": -0.3, "HSE06-D3(BJ)": -0.4, "rev-vdW-DF2": -0.28, "RPBE": 0.07, "ωB97M-V": -0.37}, {"member": "Si₂H₆(g) → SiH₃* + SiH₃*", "r²SCAN+rVV10": -0.43, "HSE06-D3(BJ)": -0.58, "rev-vdW-DF2": -0.39, "RPBE": 0.17, "ωB97M-V": -0.54}, {"member": "Si₂H₆(g) → Si₂H₅* + H*", "r²SCAN+rVV10": -0.43, "HSE06-D3(BJ)": -0.58, "rev-vdW-DF2": -0.38, "RPBE": 0.18, "ωB97M-V": -0.54}, {"member": "Si₃H₈(g) → SiH(SiH₃)₂* + H*", "r²SCAN+rVV10": -0.53, "HSE06-D3(BJ)": -0.74, "rev-vdW-DF2": -0.51, "RPBE": 0.17, "ωB97M-V": -0.66}, {"member": "Si₃H₈(g) → Si₂H₅* + SiH₃*", "r²SCAN+rVV10": -0.57, "HSE06-D3(BJ)": -0.78, "rev-vdW-DF2": -0.56, "RPBE": 0.21, "ωB97M-V": -0.69}, {"member": "SnH₄(g) → SnH₃* + H*", "r²SCAN+rVV10": -0.51, "CCSD(T) on a cluster": -0.5, "HSE06-D3(BJ)": -0.61, "rev-vdW-DF2": -0.43, "RPBE": -0.04, "ωB97M-V": -0.54}], "agreement": {"margin": 0.03, "all methods but RPBE and CCSD(T) on a cluster and ωB97M-V on a cluster": {"on_each_member's_sign": {"agree": 28, "disagree": 0}, "on_each_pair's_order": {"agree": 288, "disagree": 4, "too_close_to_tell": 86}}, "all methods": {"on_each_member's_sign": {"agree": 8, "disagree": 20}, "on_each_pair's_order": {"agree": 188, "disagree": 100, "too_close_to_tell": 90}}, "HSE06-D3(BJ) against r²SCAN+rVV10": {"on_each_member's_sign": {"agree": 28, "disagree": 0}, "on_each_pair's_order": {"agree": 300, "disagree": 4, "too_close_to_tell": 74}, "mean_difference": -0.125, "mean_absolute_difference_as_percent_of_the_mean_size": 21.9, "mean_absolute_difference_in_changes_between_members_as_percent_of_their_mean_size": 24.1}, "rev-vdW-DF2 against r²SCAN+rVV10": {"on_each_member's_sign": {"agree": 28, "disagree": 0}, "on_each_pair's_order": {"agree": 311, "disagree": 1, "too_close_to_tell": 66}, "mean_difference": 0.0596, "mean_absolute_difference_as_percent_of_the_mean_size": 10.2, "mean_absolute_difference_in_changes_between_members_as_percent_of_their_mean_size": 21.5}, "ωB97M-V against r²SCAN+rVV10": {"on_each_member's_sign": {"agree": 24, "disagree": 0}, "on_each_pair's_order": {"agree": 223, "disagree": 0, "too_close_to_tell": 53}, "mean_difference": -0.0758, "mean_absolute_difference_as_percent_of_the_mean_size": 14.5, "mean_absolute_difference_in_changes_between_members_as_percent_of_their_mean_size": 16.7}, "RPBE against r²SCAN+rVV10": {"on_each_member's_sign": {"agree": 8, "disagree": 20}, "on_each_pair's_order": {"agree": 222, "disagree": 69, "too_close_to_tell": 87}, "mean_difference": 0.586, "mean_absolute_difference_as_percent_of_the_mean_size": 99.3, "mean_absolute_difference_in_changes_between_members_as_percent_of_their_mean_size": 50.8}, "CCSD(T) on a cluster against r²SCAN+rVV10": {"on_each_member's_sign": {"agree": 12, "disagree": 0}, "on_each_pair's_order": {"agree": 60, "disagree": 0, "too_close_to_tell": 6}, "mean_difference": 0.0133, "mean_absolute_difference_as_percent_of_the_mean_size": 4.8, "mean_absolute_difference_in_changes_between_members_as_percent_of_their_mean_size": 11.4}, "ωB97M-V on a cluster against r²SCAN+rVV10": {"on_each_member's_sign": {"agree": 4, "disagree": 0}, "on_each_pair's_order": {"agree": 5, "disagree": 0, "too_close_to_tell": 1}, "mean_difference": -0.1, "mean_absolute_difference_as_percent_of_the_mean_size": 17.2, "mean_absolute_difference_in_changes_between_members_as_percent_of_their_mean_size": 30.8}}}, {"quantity": "the reaction energy, in eV", "methods_and_checks": [{"for": ["AsH₂C(CH₃)₃(g) → AsHC(CH₃)₃* + H*", "BCl₃(g) → BCl₂* + Cl*", "GaCl₃(g) → GaCl₂* + Cl*", "Ge₂H₆(g) → GeH₃* + GeH₃*", "Ge₂H₆(g) → Ge₂H₅* + H*", "SiHCl₃(g) → SiCl₃* + H*", "SiHCl₃(g) → SiHCl₂* + Cl*", "SiH₂Cl₂(g) → SiHCl₂* + H*", "SiH₂Cl₂(g) → SiH₂Cl* + Cl*", "SiH₃Cl(g) → SiH₂Cl* + H*", "SiH₃Cl(g) → SiH₃* + Cl*", "Si₂H₆(g) → SiH₃* + SiH₃*", "Si₂H₆(g) → Si₂H₅* + H*", "Si₃H₈(g) → SiH(SiH₃)₂* + H*", "Si₃H₈(g) → Si₂H₅* + SiH₃*", "SnCl₄(g) → SnCl₃* + Cl*"], "about": "Plane-wave PAW DFT on slabs in the DFT code, with no zero-point terms. A learned potential proposed the structures, r²SCAN+rVV10 converged them, and any other method is a single point on those. This sort of step missed our check against measurements. Against 3 measured activation energies of hydrides' and HCl's sticking on Si(001) and Ge(001), with zero-point terms added and the lowest of our mechanisms for each, r²SCAN+rVV10 was off by 0.33 eV on average (98% of their mean size), and too low in each. On the same structures the error was 0.26 eV (77%) in HSE06-D3(BJ), 0.21 eV (62%) in rev-vdW-DF2, 0.19 eV (57%) in RPBE. An apparent activation energy of sticking is only a rough measure of the saddle's energy from the gas. RPBE has no dispersion term, so can put a state that dispersion binds, as it does a large adsorbed molecule, far too high. The methods' agreement is therefore also counted without it."}, {"for": ["AsH₃(g) → AsH₂* + H*", "BH₃(g) → BH₂* + H*", "B₂H₆(g) → BH₃* + BH₃(g)", "Ga(CH₃)₃(g) → Ga(CH₃)₂* + CH₃*", "GeCl₄(g) → GeCl₃* + Cl*", "GeH₄(g) → GeH₃* + H*", "H₂O(g) → OH* + H*", "NH₃(g) → NH₂* + H*", "PH₃(g) → PH₂* + H*", "SbH₃(g) → SbH₂* + H*", "SiCl₄(g) → SiCl₃* + Cl*", "SiH₃CH₃(g) → SiH₂CH₃* + H*", "SiH₃CH₃(g) → SiH₃* + CH₃*", "SiH₄(g) → SiH₃* + H*", "SnH₄(g) → SnH₃* + H*"], "about": "Plane-wave PAW DFT on slabs in the DFT code, with no zero-point terms. A learned potential proposed the structures, r²SCAN+rVV10 converged them, and any other method is a single point on those. This sort of step missed our check against measurements. Against 3 measured activation energies of hydrides' and HCl's sticking on Si(001) and Ge(001), with zero-point terms added and the lowest of our mechanisms for each, r²SCAN+rVV10 was off by 0.33 eV on average (98% of their mean size), and too low in each. On the same structures the error was 0.26 eV (77%) in HSE06-D3(BJ), 0.21 eV (62%) in rev-vdW-DF2, 0.19 eV (57%) in RPBE. An apparent activation energy of sticking is only a rough measure of the saddle's energy from the gas. RPBE has no dispersion term, so can put a state that dispersion binds, as it does a large adsorbed molecule, far too high. The methods' agreement is therefore also counted without it. A value “on a cluster” is a hybrid's on the slab, corrected to the named method on a cluster that is cut from it, and so isn't independent of that hybrid's."}], "members": [{"member": "AsH₂C(CH₃)₃(g) → AsHC(CH₃)₃* + H*", "r²SCAN+rVV10": -2.15, "HSE06-D3(BJ)": -2.29, "rev-vdW-DF2": -1.83, "RPBE": -0.95, "ωB97M-V": -2.31}, {"member": "AsH₃(g) → AsH₂* + H*", "r²SCAN+rVV10": -2.03, "CCSD(T) on a cluster": -2.11, "HSE06-D3(BJ)": -2.14, "rev-vdW-DF2": -1.72, "RPBE": -1.32, "ωB97M-V": -2.13}, {"member": "BCl₃(g) → BCl₂* + Cl*", "r²SCAN+rVV10": -1.69, "HSE06-D3(BJ)": -1.81, "rev-vdW-DF2": -1.42, "RPBE": -0.79, "ωB97M-V": -1.83}, {"member": "BH₃(g) → BH₂* + H*", "r²SCAN+rVV10": -1.82, "CCSD(T) on a cluster": -1.69, "HSE06-D3(BJ)": -1.81, "rev-vdW-DF2": -1.56, "RPBE": -1.2, "ωB97M-V": -1.72}, {"member": "B₂H₆(g) → BH₃* + BH₃(g)", "r²SCAN+rVV10": 0.49, "CCSD(T) on a cluster": 0.33, "HSE06-D3(BJ)": 0.53, "rev-vdW-DF2": 0.67, "RPBE": 0.9, "ωB97M-V": 0.37}, {"member": "Ga(CH₃)₃(g) → Ga(CH₃)₂* + CH₃*", "r²SCAN+rVV10": -2.31, "HSE06-D3(BJ)": -2.46, "rev-vdW-DF2": -2.03, "RPBE": -1.34, "ωB97M-V on a cluster": -2.4}, {"member": "GaCl₃(g) → GaCl₂* + Cl*", "r²SCAN+rVV10": -2.17, "HSE06-D3(BJ)": -2.36, "rev-vdW-DF2": -1.95, "RPBE": -1.29, "ωB97M-V": -2.29}, {"member": "GeCl₄(g) → GeCl₃* + Cl*", "r²SCAN+rVV10": -2.57, "HSE06-D3(BJ)": -2.81, "rev-vdW-DF2": -2.36, "RPBE": -1.4, "ωB97M-V on a cluster": -2.74}, {"member": "GeH₄(g) → GeH₃* + H*", "r²SCAN+rVV10": -1.95, "CCSD(T) on a cluster": -2.04, "HSE06-D3(BJ)": -2.05, "rev-vdW-DF2": -1.64, "RPBE": -1.25, "ωB97M-V": -2.07}, {"member": "Ge₂H₆(g) → GeH₃* + GeH₃*", "r²SCAN+rVV10": -2.24, "HSE06-D3(BJ)": -2.45, "rev-vdW-DF2": -1.95, "RPBE": -1.32, "ωB97M-V": -2.38}, {"member": "Ge₂H₆(g) → Ge₂H₅* + H*", "r²SCAN+rVV10": -2.12, "HSE06-D3(BJ)": -2.31, "rev-vdW-DF2": -1.81, "RPBE": -1.1, "ωB97M-V": -2.29}, {"member": "H₂O(g) → OH* + H*", "r²SCAN+rVV10": -1.52, "CCSD(T) on a cluster": -1.49, "HSE06-D3(BJ)": -1.39, "rev-vdW-DF2": -1.18, "RPBE": -0.9, "ωB97M-V": -1.57}, {"member": "NH₃(g) → NH₂* + H*", "r²SCAN+rVV10": -1.31, "HSE06-D3(BJ)": -1.24, "rev-vdW-DF2": -0.99, "RPBE": -0.66, "ωB97M-V": -1.4}, {"member": "PH₃(g) → PH₂* + H*", "r²SCAN+rVV10": -1.84, "CCSD(T) on a cluster": -1.9, "HSE06-D3(BJ)": -1.92, "rev-vdW-DF2": -1.53, "RPBE": -1.15, "ωB97M-V": -1.93}, {"member": "SbH₃(g) → SbH₂* + H*", "r²SCAN+rVV10": -2.24, "CCSD(T) on a cluster": -2.33, "HSE06-D3(BJ)": -2.37, "rev-vdW-DF2": -1.92, "RPBE": -1.48, "ωB97M-V on a cluster": -2.33}, {"member": "SiCl₄(g) → SiCl₃* + Cl*", "r²SCAN+rVV10": -1.83, "HSE06-D3(BJ)": -2.08, "rev-vdW-DF2": -1.62, "RPBE": -0.8, "ωB97M-V on a cluster": -1.98}, {"member": "SiHCl₃(g) → SiCl₃* + H*", "r²SCAN+rVV10": -2.0, "HSE06-D3(BJ)": -2.19, "rev-vdW-DF2": -1.7, "RPBE": -0.93, "ωB97M-V": -2.17}, {"member": "SiHCl₃(g) → SiHCl₂* + Cl*", "r²SCAN+rVV10": -1.77, "HSE06-D3(BJ)": -2.02, "rev-vdW-DF2": -1.55, "RPBE": -0.74, "ωB97M-V": -1.94}, {"member": "SiH₂Cl₂(g) → SiHCl₂* + H*", "r²SCAN+rVV10": -1.92, "HSE06-D3(BJ)": -2.06, "rev-vdW-DF2": -1.6, "RPBE": -1.01, "ωB97M-V": -2.05}, {"member": "SiH₂Cl₂(g) → SiH₂Cl* + Cl*", "r²SCAN+rVV10": -1.68, "HSE06-D3(BJ)": -1.87, "rev-vdW-DF2": -1.44, "RPBE": -0.86, "ωB97M-V": -1.79}, {"member": "SiH₃CH₃(g) → SiH₂CH₃* + H*", "r²SCAN+rVV10": -1.88, "CCSD(T) on a cluster": -1.97, "HSE06-D3(BJ)": -1.99, "rev-vdW-DF2": -1.56, "RPBE": -1.03, "ωB97M-V": -2.0}, {"member": "SiH₃CH₃(g) → SiH₃* + CH₃*", "r²SCAN+rVV10": -1.73, "CCSD(T) on a cluster": -1.86, "HSE06-D3(BJ)": -1.87, "rev-vdW-DF2": -1.45, "RPBE": -0.96, "ωB97M-V": -1.85}, {"member": "SiH₃Cl(g) → SiH₂Cl* + H*", "r²SCAN+rVV10": -1.88, "HSE06-D3(BJ)": -2.0, "rev-vdW-DF2": -1.56, "RPBE": -1.09, "ωB97M-V": -1.99}, {"member": "SiH₃Cl(g) → SiH₃* + Cl*", "r²SCAN+rVV10": -1.72, "HSE06-D3(BJ)": -1.86, "rev-vdW-DF2": -1.47, "RPBE": -0.98, "ωB97M-V": -1.8}, {"member": "SiH₄(g) → SiH₃* + H*", "r²SCAN+rVV10": -1.83, "CCSD(T) on a cluster": -1.9, "HSE06-D3(BJ)": -1.92, "rev-vdW-DF2": -1.51, "RPBE": -1.14, "ωB97M-V": -1.92}, {"member": "Si₂H₆(g) → SiH₃* + SiH₃*", "r²SCAN+rVV10": -2.25, "HSE06-D3(BJ)": -2.44, "rev-vdW-DF2": -1.96, "RPBE": -1.33, "ωB97M-V": -2.42}, {"member": "Si₂H₆(g) → Si₂H₅* + H*", "r²SCAN+rVV10": -1.97, "HSE06-D3(BJ)": -2.14, "rev-vdW-DF2": -1.67, "RPBE": -1.03, "ωB97M-V": -2.12}, {"member": "Si₃H₈(g) → SiH(SiH₃)₂* + H*", "r²SCAN+rVV10": -2.11, "HSE06-D3(BJ)": -2.34, "rev-vdW-DF2": -1.81, "RPBE": -0.98, "ωB97M-V": -2.3}, {"member": "Si₃H₈(g) → Si₂H₅* + SiH₃*", "r²SCAN+rVV10": -2.31, "HSE06-D3(BJ)": -2.57, "rev-vdW-DF2": -2.04, "RPBE": -1.25, "ωB97M-V": -2.51}, {"member": "SnCl₄(g) → SnCl₃* + Cl*", "r²SCAN+rVV10": -2.66, "HSE06-D3(BJ)": -2.94, "rev-vdW-DF2": -2.45, "RPBE": -1.48, "ωB97M-V": -2.82}, {"member": "SnH₄(g) → SnH₃* + H*", "r²SCAN+rVV10": -2.2, "CCSD(T) on a cluster": -2.31, "HSE06-D3(BJ)": -2.32, "rev-vdW-DF2": -1.87, "RPBE": -1.44, "ωB97M-V": -2.31}], "agreement": {"margin": 0.03, "all methods but RPBE and CCSD(T) on a cluster and ωB97M-V on a cluster": {"on_each_member's_sign": {"agree": 31, "disagree": 0}, "on_each_pair's_order": {"agree": 409, "disagree": 12, "too_close_to_tell": 44}}, "all methods": {"on_each_member's_sign": {"agree": 31, "disagree": 0}, "on_each_pair's_order": {"agree": 325, "disagree": 90, "too_close_to_tell": 50}}, "HSE06-D3(BJ) against r²SCAN+rVV10": {"on_each_member's_sign": {"agree": 31, "disagree": 0}, "on_each_pair's_order": {"agree": 417, "disagree": 9, "too_close_to_tell": 39}, "mean_difference": -0.138, "mean_absolute_difference_as_percent_of_the_mean_size": 7.9, "mean_absolute_difference_in_changes_between_members_as_percent_of_their_mean_size": 22.1}, "rev-vdW-DF2 against r²SCAN+rVV10": {"on_each_member's_sign": {"agree": 31, "disagree": 0}, "on_each_pair's_order": {"agree": 423, "disagree": 3, "too_close_to_tell": 39}, "mean_difference": 0.282, "mean_absolute_difference_as_percent_of_the_mean_size": 14.5, "mean_absolute_difference_in_changes_between_members_as_percent_of_their_mean_size": 10.3}, "ωB97M-V against r²SCAN+rVV10": {"on_each_member's_sign": {"agree": 27, "disagree": 0}, "on_each_pair's_order": {"agree": 319, "disagree": 5, "too_close_to_tell": 27}, "mean_difference": -0.121, "mean_absolute_difference_as_percent_of_the_mean_size": 6.8, "mean_absolute_difference_in_changes_between_members_as_percent_of_their_mean_size": 11.9}, "RPBE against r²SCAN+rVV10": {"on_each_member's_sign": {"agree": 31, "disagree": 0}, "on_each_pair's_order": {"agree": 352, "disagree": 67, "too_close_to_tell": 46}, "mean_difference": 0.868, "mean_absolute_difference_as_percent_of_the_mean_size": 44.7, "mean_absolute_difference_in_changes_between_members_as_percent_of_their_mean_size": 46.8}, "CCSD(T) on a cluster against r²SCAN+rVV10": {"on_each_member's_sign": {"agree": 11, "disagree": 0}, "on_each_pair's_order": {"agree": 50, "disagree": 1, "too_close_to_tell": 4}, "mean_difference": -0.0655, "mean_absolute_difference_as_percent_of_the_mean_size": 5.3, "mean_absolute_difference_in_changes_between_members_as_percent_of_their_mean_size": 13.0}, "ωB97M-V on a cluster against r²SCAN+rVV10": {"on_each_member's_sign": {"agree": 4, "disagree": 0}, "on_each_pair's_order": {"agree": 6, "disagree": 0}, "mean_difference": -0.125, "mean_absolute_difference_as_percent_of_the_mean_size": 5.6, "mean_absolute_difference_in_changes_between_members_as_percent_of_their_mean_size": 13.1}}}]}